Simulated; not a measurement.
{"formula": "CoPt3", "space_group": "P4/mmm", "property": "electric field gradients and quadrupole couplings", "method": {"name": "r²SCAN", "program": "dft", "known_error": "These runs use the DFT code's usual PAW data, as the ground state did."}, "notes": ["The gradients are for atoms at rest. Vzz is the tensor's principal value of largest size. A coupling is the size of eQVzz/h, for the isotope's tabulated quadrupole moment Q (Stone, IAEA, INDC(NDS)-0833, 2021). A site's number counts its element's sites in the structure's order.", "Spin–orbit coupling is left out, which can move the gradients at and beside Pt. In our tests it moved some heavy elements' by next to nothing, and Bi's in Bi₂Se₃ by over half.", "The gradients are those of the magnetic state, whose order, uneven filling of the orbitals or slight distortion can give a site a gradient or an asymmetry that the structure's symmetry forbids. Where it makes a site's atoms differ, the largest is given. An NQR line leaves out the hyperfine field of that order, which would split it.", "The remaining notes are on the crystal's structure and ground state.", "r²SCAN puts the magnetic metals Cr, Fe and Co too low in energy beside many of their compounds, so one that has been made can seem unstable, most of all where that element is among its competing phases.", "r²SCAN can give a metal moments that are too large, or that the real one lacks, and can choose the wrong order."], "caution": "Some of these results are doubtful; see the notes after them.", "structure": {"cell": {"a": 2.722, "c": 7.73}, "sites": [["Co", "1a", 0, 0, 0], ["Pt", "1b", 0, 0, 0.5], ["Pt", "2h", 0.5, 0.5, 0.231]], "relaxed_in": "r²SCAN", "starting_structure": "a calculated one from the Alexandria database"}, "values": {"sites": {"Co": {"Vzz_1e21_V_per_m2": -6.75, "asymmetry": 0.0, "isotope": "59Co", "quadrupole_coupling_size_MHz": 68.5, "highest_NQR_line_MHz": 14.7}, "Pt1": {"Vzz_1e21_V_per_m2": 1.78, "asymmetry": 0.0, "Vzz_axis": "along c"}, "Pt2": {"Vzz_1e21_V_per_m2": 3.26, "asymmetry": 0.0, "Vzz_axis": "along c"}}}, "ground_state": {"method": "r²SCAN", "program": "dft", "energy_above_hull_meV_per_atom": 23, "magnetic_order": "ferromagnetic"}, "notes_on_the_results": {"notes": ["At Pt1, a coarser mesh of k-points changes the gradient by 6%.", "By Löwdin's projections in the DFT code, Pt1's d orbitals hold 9.00 electrons, and dxy + dx²−y² − (dxz + dyz)/2 − dz² is −0.05, with z along the axis of Vzz; Pt2's d orbitals hold 8.99 electrons, and dxy + dx²−y² − (dxz + dyz)/2 − dz² is −0.05, with z along the axis of Vzz. These counts move charge from anions to cations, so they compare only between sites with like neighbours, and to about 0.03 electron. A positive imbalance makes Vzz more positive, but uneven p orbitals, which aren't counted, often outweigh it.", "The gradient at Pt1 and Pt2 is what is left of large parts that cancel.", "At Co, a coarser mesh of k-points may change the gradient by up to a quarter, or by 0.04 × 10²¹ V/m² where it is small.", "We haven't compared a gradient at Pt1 and Pt2 with measurement, so the known error doesn't cover it.", "The remaining notes are on the crystal's structure and ground state.", "The crystal lies 23 meV per atom above another structure of this formula, a measured one (COD 1524398) in space group Pm-3m."]}, "run_times": {"this_property": ["r²SCAN single point with electric field gradients (4 atoms, 16,820 k-points, spin-polarised): 52 s on 16 vCPUs (Intel Xeon).", "r²SCAN single point with electric field gradients on a coarser k-mesh as a check (4 atoms, 6,776 k-points, spin-polarised): 3.1 min on 4 vCPUs (Intel Xeon).", "r²SCAN single point (4 atoms, 4,624 k-points, spin-polarised): 1.8 min on 4 vCPUs (AMD EPYC).", "Together these used 33 vCPU-minutes."]}}